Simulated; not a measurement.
{"formula": "Rb2ZnH4", "space_group": "Pnma", "property": "dielectric response", "method": {"name": "r²SCAN perturbation theory, at 0 K", "program": "dft", "known_error": "In our tests against measurements, in r²SCAN, electronic permittivities of main-group and closed-shell compounds were typically 4% too high (65 crystals), and static ones under 20 were 4% off (85, mostly measured at room temperature)."}, "notes": ["The indices and the reflectance, at normal incidence, hold well below the gap and above the vibrations, and the polarisability is by Clausius and Mossotti's relation. A single permittivity is a mean over directions, and the single index and the reflectance follow from the mean electronic permittivity. The principal indices are listed lowest first, and the birefringence is their spread.", "Tensors have x along a and y in the plane of a and b, and a Born tensor is that of the atom at its site's listed position, with a row for each direction of the field. An element's sites are numbered in the structure's order.", "The listed frequencies are harmonic, at Γ and transverse, with each degenerate set given once. Stability away from Γ wasn't calculated.", "The remaining notes are on the crystal's structure and ground state.", "The gap in r²SCAN is typically 20 to 30% too narrow, by our tests."], "values": {"static_permittivity": 6.89, "electronic_permittivity": 2.9, "ionic_permittivity": 3.99, "refractive_index": 1.7, "principal_refractive_indices": [1.699, 1.704, 1.705], "birefringence": 0.006, "reflectance_below_the_gap": 0.068, "electronic_polarisability_Å3_per_formula_unit": 11.9, "static_permittivity_tensor": [[6.52, 0, 0], [0, 7.16, 0], [0, 0, 6.98]], "electronic_permittivity_tensor": [[2.91, 0, 0], [0, 2.9, 0], [0, 0, 2.89]], "born_charges_e": [{"site": "Rb1", "mean": 1.1, "tensor": [[1.05, 0, 0.01], [0, 1.14, 0], [0.01, 0, 1.1]]}, {"site": "Rb2", "mean": 1.11, "tensor": [[1.14, 0, 0], [0, 1.07, 0], [0.02, 0, 1.1]]}, {"site": "Zn", "mean": 0.81, "tensor": [[0.85, 0, 0.02], [0, 0.8, 0], [0.02, 0, 0.78]]}, {"site": "H1", "mean": -0.76, "tensor": [[-0.64, 0, -0.13], [0, -0.61, 0], [-0.12, 0, -1.02]]}, {"site": "H2", "mean": -0.75, "tensor": [[-1.05, 0, 0], [0, -0.59, 0], [-0.01, 0, -0.61]]}, {"site": "H3", "mean": -0.75, "tensor": [[-0.67, -0.12, 0.07], [-0.14, -0.91, 0.17], [0.05, 0.16, -0.68]]}], "infrared_active_frequencies_cm-1": [47, 61, 71, 73, 76, 77, 94, 102, 104, 110, 115, 118, 310, 349, 363, 383, 618, 635, 651, 664, 720, 723, 727, 750, 1457, 1465, 1477, 1481, 1501, 1557, 1558], "permittivity_that_each_adds": [0.01, 0.06, 0.0, 0.07, 0.06, 0.0, 0.0, 0.94, 0.48, 0.42, 0.3, 0.19, 0.0, 0.0, 0.0, 0.0, 0.43, 0.4, 0.39, 0.0, 0.01, 0.0, 0.0, 0.0, 0.06, 0.06, 0.06, 0.0, 0.0, 0.0, 0.0], "other_optical_frequencies_cm-1": [47, 53, 55, 55, 57, 61, 61, 65, 67, 67, 71, 71, 81, 86, 99, 104, 107, 109, 112, 115, 115, 300, 322, 330, 352, 353, 364, 367, 380, 645, 653, 660, 666, 681, 694, 719, 721, 728, 730, 734, 745, 1446, 1460, 1472, 1478, 1478, 1478, 1487, 1554, 1559], "highest_polar_longitudinal_frequency_cm-1": 1559}, "structure": {"cell": {"a": 8.142, "b": 5.997, "c": 10.55}, "sites": [["Rb", "4c", 0.0172, 0.25, 0.185], ["Rb", "4c", 0.3407, 0.25, 0.9045], ["Zn", "4c", 0.2578, 0.25, 0.5825], ["H", "4c", 0.1949, 0.25, 0.4337], ["H", "4c", 0.459, 0.25, 0.5937], ["H", "8d", 0.1835, 0.0261, 0.652]], "relaxed_in": "r²SCAN", "starting_structure": "a calculated one from the Materials Project"}, "ground_state": {"method": "r²SCAN", "program": "dft", "energy_above_hull_meV_per_atom": 0, "magnetic_order": "none"}, "notes_on_the_results": {"notes": ["Of the 3.99 that the ions add to the mean permittivity, 0.94 comes from the vibration at 102 cm⁻¹ (kinetic energy 67% Zn and 29% Rb), 0.48 from that at 104 cm⁻¹ (71% Zn and 25% Rb) and 0.43 from that at 618 cm⁻¹ (96% H). The polar vibrations' mean frequency, weighted by what each adds and taken over inverse squares, is 129 cm⁻¹. That leaves out those under 73 cm⁻¹, which together add only 0.08.", "The lowest optical vibration's kinetic energy is 82% Rb and 17% Zn, and the highest one's 100% H.", "The structure's symmetry forbids piezoelectricity."]}, "run_times": {"this_property": ["r²SCAN DFPT Γ-point phonons, permittivity and Born charges with their ground state (28 atoms, 24 k-points, further k-points of its own for the field's response): 58 s on 16 vCPUs (AMD EPYC)."]}}